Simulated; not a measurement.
{"title": "On bare monoclinic ZrO₂(-111), NbF₅ converts the oxide: one Zr atom leaves with F ligands, and the rest of the reagent stays", "sort": "conversion", "process": "A model of a step in thermal atomic layer etching. Materials and reagents are varied systematically, so this pair needn't be a known or workable etch.", "surface": "bare monoclinic ZrO₂(-111). The reacting atom is one of the top Zr atoms, chosen for its low coordination. It starts with 6 O as neighbours.", "notation": "Each energy is that of its equation's right side less the left, so it's negative where energy is released. What isn't in square brackets is a gas.", "series": [{"series": "On oxides, NbF₅ converts the oxide: a metal atom leaves with F ligands, and the rest of the reagent stays", "what_changes": "the surface", "here": "bare monoclinic ZrO₂(-111)"}, {"series": "On bare monoclinic ZrO₂(-111), a reagent converts the oxide: one Zr atom leaves with F ligands, and the rest of the reagent stays", "what_changes": "the reagent", "here": "NbF₅"}], "method": {"slab": "The slab was cut from the bulk crystal, with 3 trilayers, of which the lowest is held. Its back is bare and relaxed. For this record DFT relaxed all but the 36 held atoms of the slab's 108 (Zr₃₆O₇₂), in a periodic cell of 11.97 by 12.18 Å at 114° (1.33 nm²) that is 27.5 Å high.", "dft": "Plane-wave PAW DFT in our DFT code, with a cutoff of 570 eV (around which the plane waves fade out), the Γ point alone, Gaussian smearing of 0.02 eV and a dipole correction. Each gas is one molecule in a box, at the same cutoff. Structures were converged on r²SCAN+rVV10's own forces, to 0.03 eV/Å unless a doubt says otherwise, by our optimiser, in which a learned potential only chooses the next point. Each energy is then a single point with a search for lower electronic states, magnetic ones included. The values in HSE06-D3(BJ), rev-vdW-DF2, RPBE and ωB97M-V are such single points on r²SCAN+rVV10's structures, and not those methods' own minima or saddles. RPBE has no dispersion term, so can put a state that dispersion binds, as it does a large adsorbed molecule, far too high. The values on a finer k-mesh are single points on the same structures.", "search": "Each changed surface was searched with the potential PET-MAD-S 1.6, learned from r²SCAN without spin, with D3(BJ) added, in 432 relaxations from random starts, short hot dynamics, ligands placed anew and hops of anions. Only forms in which every ligand is whole and bonded to some metal atom or the new centre, and no other metal atom has moved by over 1.6 Å, were counted. Those counts include a deeper search, from new starts and with more moves of anions, for the surface with 1 Nb in place of its Zr atom, and 1 F adsorbed. Molecules' shapes and spins were searched with the learned potential OrbMol-v2. DFT relaxed the lowest one or few of each, and its own lowest is given. A lower form may exist."}, "known_errors": ["This sort of step hasn't been checked against measurements on surfaces.", "A search with twice the effort and another seed led DFT to a form of one of the changed surfaces over 0.1 eV lower in 11 of 46 repeated cases (by up to 1.33 eV). Those repeats were made without any deeper search. On halides, slabs with 1.5 to 2.1 times the atoms changed 12 cases' energies by 0.076 eV on average (2.1% of their mean size), and by at most 0.22. VASP, on the same structures and where it found the same total moments, changed 26 cases' energies by 0.035 eV on average (1.3% of their mean size), and by at most 0.18. A finer k-mesh changed 24 cases' energies by 0.007 eV on average (0.2% of their mean size), and by at most 0.08.", "With two or more ligands on the atom, one search alone can miss a far lower form. ", "Molecules and crystals passed our check of the changes between like cases, against measured or tabulated enthalpies, which include the vibrations that these energies lack. r²SCAN+rVV10's mean errors, with their shares of the enthalpies' mean size, were 0.17 eV (5%) for 19 sublimations of halides, 0.10 eV (9%) for 13 gaseous dimers and adducts, 0.31 eV (33%) for 9 gas reactions that each exchange two to four F for Cl (half of it from InF₃ alone) and 0.33 eV (35%) for 4 reactions that form gaseous acetylacetonates. In the first two groups its values mostly lie above the enthalpies. On r²SCAN+rVV10's structures the four shares were 4, 8, 50 and 52% in HSE06-D3(BJ); 11, 10, 39 and 46% in rev-vdW-DF2; 43, 42, 41 and 53% in RPBE; 4, 5, 35 and 24% in ωB97M-V.", "Energies are electronic ones, extrapolated to no smearing, with no zero-point, thermal or entropy terms and no spin–orbit coupling. They hold for this slab and coverage, and the slab's size wasn't varied for this case.", "These are differences between minima. No barrier was calculated, nor any decomposition of the ligands, and each gas is the one written molecule, though some would condense or form larger ones.", "A conversion counts from the free reagent and the bare surface, so it includes the binding of all that stays. The merely adsorbed reagent may lie far lower, so a negative value doesn't show that the oxide is etched."], "values": [{"quantity": "energy of the conversion", "definition": "[the starting surface] + NbF₅ → [the surface with 1 Nb in place of its Zr atom, and 1 F adsorbed] + ZrF₄", "eV": {"r²SCAN+rVV10": -0.73, "HSE06-D3(BJ)": -0.66, "rev-vdW-DF2": -0.73, "RPBE": -0.52, "ωB97M-V": -0.77, "r²SCAN+rVV10 on a finer k-mesh": -0.74}, "agreement": "The 4 methods with dispersion agree on the sign, and span 0.11 eV, or 15% of r²SCAN+rVV10's value. RPBE, without dispersion, has the same sign as r²SCAN+rVV10."}], "states": {"about": "All of these are r²SCAN+rVV10's, unless a key names another method. An atom's number is its place in the cell, and a bonded neighbour is any atom within about 1.3 times the sum of the covalent radii. A slab's gap and edges are those of the whole thin slab at its k-points, surface states and underside included, so they aren't the material's own. Where a molecule has no bound empty level, its LUMO is a state of its box. The dipole is the whole cell's, and is positive where its positive end is on top. Numbers differ from state to state. Positions are those of the reacting atom, its ligands and their bonded neighbours, or of the atoms around a vacancy, with the vacuum along +z.", "each": [{"state": "the starting surface", "formula": "Zr₃₆O₇₂", "bonded_neighbours_Å": {"Zr99": "O106 1.98, O75 2.00, O96 2.13, O78 2.26, O105 2.27, O102 2.28"}, "bonds_that_tie_it_to_the_surface_Å": {"Zr99": [1.98, 2.0, 2.13, 2.26, 2.27, 2.28]}, "bader_charges_e": {"Zr99": 2.65}, "gap_eV": {"r²SCAN+rVV10": 4.17, "HSE06-D3(BJ)": 5.26}, "band_edges_from_the_vacuum_eV": {"r²SCAN+rVV10": {"highest_filled": -6.88, "lowest_empty": -2.71}, "HSE06-D3(BJ)": {"highest_filled": -7.57, "lowest_empty": -2.31}}, "dipole_e_Å": 0.0, "positions_Å": "O75 -0.26 2.79 12.31; O78 -3.07 3.64 12.66; O96 0.11 5.24 13.88; Zr99 -1.19 3.55 13.91; O102 -2.42 1.66 14.27; O105 -2.34 5.45 14.36; O106 0.34 2.67 14.81"}, {"state": "NbF₅", "formula": "NbF₅", "bonded_neighbours_Å": {"Nb1": "F4 1.84, F6 1.84, F5 1.84, F3 1.87, F2 1.87"}, "bader_charges_e": {"Nb1": 3.08, "F6": -0.6}}, {"state": "the surface with 1 Nb in place of its Zr atom, and 1 F adsorbed", "formula": "NbZr₃₅O₇₂F", "other_starts_relaxed_by_dft_lie_higher_by_eV": [0.02, 0.2, 0.25], "bonded_neighbours_Å": {"Nb108": "O75 1.85, O105 1.86, O96 2.04, O104 2.18, O78 2.19, O101 2.22"}, "bonds_that_tie_it_to_the_surface_Å": {"Nb108": [1.85, 1.86, 2.04, 2.18, 2.19, 2.22]}, "ligands'_bonds_to_metal_atoms_Å": ["F: F109–Zr82 2.59, F109–Zr90 2.06"], "bader_charges_e": {"Nb108": 2.81, "F109": -0.78}, "gap_eV": {"r²SCAN+rVV10": 3.61, "HSE06-D3(BJ)": 4.68}, "band_edges_from_the_vacuum_eV": {"r²SCAN+rVV10": {"highest_filled": -7.04, "lowest_empty": -3.43}, "HSE06-D3(BJ)": {"highest_filled": -7.73, "lowest_empty": -3.05}}, "dipole_e_Å": -0.12, "positions_Å": "O75 -0.26 3.02 12.28; O78 -2.98 3.67 12.63; Zr82 1.49 1.78 13.39; Zr90 1.42 -1.55 13.47; O96 0.14 5.19 13.90; O101 -2.34 1.78 14.21; O104 -2.27 5.37 14.33; O105 0.17 2.66 14.76; Nb108 -1.13 3.59 13.81; F109 1.74 -0.21 15.02"}, {"state": "ZrF₄", "formula": "ZrF₄", "bonded_neighbours_Å": {"Zr1": "F5 1.90, F3 1.90, F2 1.90, F4 1.90"}, "bader_charges_e": {"Zr1": 2.75, "F2": -0.69, "F3": -0.69, "F4": -0.69, "F5": -0.69}, "homo_lumo_gap_eV": {"r²SCAN+rVV10": 8.62, "HSE06-D3(BJ)": 10.13}, "positions_Å": "Zr1 8.29 8.17 8.05; F2 6.61 7.51 8.66; F3 9.40 6.71 7.57; F4 8.02 9.29 6.55; F5 9.12 9.16 9.45"}]}, "run_times": ["r²SCAN+rVV10 relaxation in our DFT code, with the learned potential PET-MAD choosing the steps, 5 runs (108 to 109 atoms): 32 to 69 s each on 16 vCPUs (AMD EPYC).", "r²SCAN+rVV10 single point in our DFT code, with a search for lower electronic states, 7 runs (108 to 109 atoms): 66 to 327 s each on 16 vCPUs (AMD EPYC, Intel Xeon).", "search for low forms with the learned potential PET-MAD and D3(BJ), 3 runs (109 to 111 atoms): 1,570 to 2,513 s each on 16 vCPUs (AMD EPYC, Intel Xeon).", "search for low forms with the learned potential PET-MAD and D3(BJ), 2 runs (108 to 111 atoms): 1,792 to 2,085 s each on 32 vCPUs (AMD EPYC, Intel Xeon).", "rev-vdW-DF2 single point in our DFT code, with a search for lower electronic states, 2 runs (108 to 109 atoms): 32 to 76 s each on 16 vCPUs (AMD EPYC, Intel Xeon).", "RPBE single point in our DFT code, with a search for lower electronic states, 2 runs (108 to 109 atoms): 24 to 42 s each on 16 vCPUs (AMD EPYC).", "HSE06-D3(BJ) single point in our DFT code, with a search for lower electronic states, 2 runs (108 to 109 atoms): 19 to 20 s each on one H200.", "ωB97M-V single point in our DFT code, with a search for lower electronic states, 2 runs (108 to 109 atoms): 36 to 53 s each on one H200.", "search for a molecule's low forms with the learned potential OrbMol-v2, 2 runs (5 to 6 atoms): 13 to 16 s each on 8 vCPUs (AMD EPYC, Intel Xeon).", "r²SCAN+rVV10 relaxation of a molecule in our DFT code, with the learned potential OrbMol-v2 choosing the steps, 2 runs (5 to 6 atoms): 16 to 17 s each on 16 vCPUs (AMD EPYC).", "r²SCAN+rVV10 single point of a molecule in our DFT code, with a search for lower electronic states, 4 runs (5 to 6 atoms): 39 to 68 s each on 8 vCPUs (AMD EPYC).", "rev-vdW-DF2 single point of a molecule in our DFT code, with a search for lower electronic states, 2 runs (5 to 6 atoms): 20 s each on 8 vCPUs (AMD EPYC).", "RPBE single point of a molecule in our DFT code, with a search for lower electronic states, 2 runs (5 to 6 atoms): 11 to 12 s each on 8 vCPUs (AMD EPYC).", "HSE06-D3(BJ) single point of a molecule in our DFT code, with a search for lower electronic states, 2 runs (5 to 6 atoms): 12 s each on one H200.", "ωB97M-V single point of a molecule in our DFT code, with a search for lower electronic states, 2 runs (5 to 6 atoms): 12 to 14 s each on one H200."]}